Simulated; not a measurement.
{"formula": "CuMgRhF6", "space_group": "P4_2nm", "property": "infrared spectrum", "method": {"name": "r²SCAN, from the harmonic vibrations at Γ and the Born charges", "program": "dft", "known_error": "In our tests of r²SCAN on 200 measured infrared and Raman lines of 41 crystals, half of the frequencies were within 1.6% and nine in ten within 7%, soft ones worst, but no intensity was compared with a measurement."}, "notes": ["By symmetry, the optical modes are 3B1 + 9B2, seen in Raman spectra alone; 8A1 + 14E, seen in both Raman and infrared spectra; and 3A2, seen in neither.", "Only a few kinds of bond are examined in naming a mode's motion, so it may also stretch others.", "The lines are at their harmonic, transverse frequencies. Stability away from Γ wasn't calculated. Intensities are areas, averaged over directions and for a mole of the formula as it's written. A relative one has the largest as 100, and is null where symmetry forbids the line. Brackets give the direction of the field that is absorbed. Only the main shares of the kinetic energy are given.", "The remaining notes are on the crystal's structure and ground state.", "r²SCAN puts Cu's and Ag's filled d levels too high, so such a compound's gap is typically 1 to 2 eV too narrow, and can close."], "structure": {"cell": {"a": 4.743, "c": 9.465}, "sites": [["Cu", "2a", 0, 0, 0], ["Mg", "2a", 0, 0, 0.3308], ["Rh", "2a", 0, 0, 0.6656], ["F", "4c", 0.1903, 0.1903, 0.4995], ["F", "4c", 0.1988, 0.1988, 0.1718], ["F", "4c", 0.2032, 0.2032, 0.8253]], "relaxed_in": "r²SCAN", "starting_structure": "a calculated one from the Alexandria database"}, "values": {"infrared_active_lines": 22, "strongest_line_cm-1": 456, "its_intensity_km_per_mol": 932, "total_intensity_km_per_mol": 3209, "highest_polar_longitudinal_frequency_cm-1": 521, "lines": [{"frequency_cm-1": 58, "symmetry": "B1", "relative_intensity": null, "raman_active": true, "kinetic_energy": "F 100%"}, {"frequency_cm-1": 73, "symmetry": "E (⊥ c)", "relative_intensity": 2, "raman_active": true, "kinetic_energy": "Cu 43%, Rh 29%, F 28%"}, {"frequency_cm-1": 91, "symmetry": "E (⊥ c)", "relative_intensity": 0, "raman_active": true, "kinetic_energy": "F 36%, Cu 34%"}, {"frequency_cm-1": 113, "symmetry": "A2", "relative_intensity": null, "raman_active": false, "kinetic_energy": "F 100%"}, {"frequency_cm-1": 141, "symmetry": "B2", "relative_intensity": null, "raman_active": true, "kinetic_energy": "Cu 51%, Rh 28%, F 18%"}, {"frequency_cm-1": 143, "symmetry": "E (⊥ c)", "relative_intensity": 11, "raman_active": true, "kinetic_energy": "Cu 46%, F 45%"}, {"frequency_cm-1": 164, "symmetry": "E (⊥ c)", "relative_intensity": 3, "raman_active": true, "kinetic_energy": "F 74%, Cu 20%"}, {"frequency_cm-1": 168, "symmetry": "B2", "relative_intensity": null, "raman_active": true, "kinetic_energy": "Rh 41%, Cu 33%, F 26%"}, {"frequency_cm-1": 182, "symmetry": "A1 (∥ c)", "relative_intensity": 14, "raman_active": true, "kinetic_energy": "Cu 70%, F 16%"}, {"frequency_cm-1": 193, "symmetry": "A2", "relative_intensity": null, "raman_active": false, "kinetic_energy": "F 100%"}, {"frequency_cm-1": 203, "symmetry": "E (⊥ c)", "relative_intensity": 0, "raman_active": true, "kinetic_energy": "F 71%, Rh 19%"}, {"frequency_cm-1": 203, "symmetry": "B1", "relative_intensity": null, "raman_active": true, "kinetic_energy": "F 100%"}, {"frequency_cm-1": 227, "symmetry": "E (⊥ c)", "relative_intensity": 2, "raman_active": true, "kinetic_energy": "F 82%"}, {"frequency_cm-1": 231, "symmetry": "A2", "relative_intensity": null, "raman_active": false, "kinetic_energy": "F 100%"}, {"frequency_cm-1": 235, "symmetry": "E (⊥ c)", "relative_intensity": 1, "raman_active": true, "kinetic_energy": "F 71%"}, {"frequency_cm-1": 236, "symmetry": "B2", "relative_intensity": null, "raman_active": true, "kinetic_energy": "F 74%, Mg 25%"}, {"frequency_cm-1": 240, "symmetry": "B1", "relative_intensity": null, "raman_active": true, "kinetic_energy": "F 100%"}, {"frequency_cm-1": 261, "symmetry": "E (⊥ c)", "relative_intensity": 5, "raman_active": true, "kinetic_energy": "F 62%, Rh 15%"}, {"frequency_cm-1": 273, "symmetry": "A1 (∥ c)", "relative_intensity": 1, "raman_active": true, "kinetic_energy": "F 70%, Mg 16%"}, {"frequency_cm-1": 278, "symmetry": "E (⊥ c)", "relative_intensity": 34, "raman_active": true, "kinetic_energy": "F 74%, Mg 21%"}, {"frequency_cm-1": 312, "symmetry": "A1 (∥ c)", "relative_intensity": 0, "raman_active": true, "kinetic_energy": "F 88%"}, {"frequency_cm-1": 316, "symmetry": "B2", "relative_intensity": null, "raman_active": true, "kinetic_energy": "F 83%"}, {"frequency_cm-1": 327, "symmetry": "E (⊥ c)", "relative_intensity": 0, "raman_active": true, "kinetic_energy": "Mg 50%, F 41%", "motion": "stretches Mg–F"}, {"frequency_cm-1": 346, "symmetry": "A1 (∥ c)", "relative_intensity": 0, "raman_active": true, "kinetic_energy": "F 62%, Mg 31%"}, {"frequency_cm-1": 346, "symmetry": "E (⊥ c)", "relative_intensity": 1, "raman_active": true, "kinetic_energy": "F 48%, Mg 48%", "motion": "stretches Mg–F"}, {"frequency_cm-1": 348, "symmetry": "B2", "relative_intensity": null, "raman_active": true, "kinetic_energy": "F 84%"}, {"frequency_cm-1": 375, "symmetry": "A1 (∥ c)", "relative_intensity": 52, "raman_active": true, "kinetic_energy": "F 58%, Mg 36%", "motion": "stretches Mg–F"}, {"frequency_cm-1": 413, "symmetry": "B2", "relative_intensity": null, "raman_active": true, "kinetic_energy": "F 99%", "motion": "stretches Rh–F"}, {"frequency_cm-1": 423, "symmetry": "E (⊥ c)", "relative_intensity": 37, "raman_active": true, "kinetic_energy": "F 81%, Mg 17%", "motion": "stretches Rh–F and Mg–F"}, {"frequency_cm-1": 424, "symmetry": "B2", "relative_intensity": null, "raman_active": true, "kinetic_energy": "Mg 49%, F 48%", "motion": "stretches Mg–F"}, {"frequency_cm-1": 432, "symmetry": "A1 (∥ c)", "relative_intensity": 4, "raman_active": true, "kinetic_energy": "F 93%", "motion": "stretches Rh–F"}, {"frequency_cm-1": 456, "symmetry": "E (⊥ c)", "relative_intensity": 100, "raman_active": true, "kinetic_energy": "F 73%, Rh 26%", "motion": "stretches Rh–F"}, {"frequency_cm-1": 462, "symmetry": "A1 (∥ c)", "relative_intensity": 11, "raman_active": true, "kinetic_energy": "F 81%, Rh 15%", "motion": "stretches Rh–F"}, {"frequency_cm-1": 471, "symmetry": "B2", "relative_intensity": null, "raman_active": true, "kinetic_energy": "F 94%", "motion": "stretches Rh–F"}, {"frequency_cm-1": 473, "symmetry": "E (⊥ c)", "relative_intensity": 46, "raman_active": true, "kinetic_energy": "F 75%, Rh 21%", "motion": "stretches Rh–F"}, {"frequency_cm-1": 498, "symmetry": "A1 (∥ c)", "relative_intensity": 17, "raman_active": true, "kinetic_energy": "F 95%", "motion": "stretches Rh–F and Mg–F"}, {"frequency_cm-1": 528, "symmetry": "B2", "relative_intensity": null, "raman_active": true, "kinetic_energy": "F 74%, Rh 20%", "motion": "stretches Rh–F"}]}, "ground_state": {"method": "r²SCAN", "program": "dft", "energy_above_hull_meV_per_atom": 109, "magnetic_order": "none"}, "notes_on_the_results": {"notes": ["The Born charges, as means over directions and each element's atoms, are 1.46 for Cu, 2.43 for Mg, 2.39 for Rh and −1.05 for F. A line's dipole needn't follow from the mean Born charges, since their principal values run from 0.53 to 2.19 for Cu, from 1.53 to 3.31 for Rh and from −3.19 to 0.39 for F."]}, "run_times": {"this_property": ["r²SCAN DFPT Γ-point phonons, permittivity and Born charges with their ground state (18 atoms, 192 k-points, further k-points of its own for the field's response): 6.3 min on 16 vCPUs (Intel Xeon)."]}}